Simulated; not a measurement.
{"formula": "Zn4MnSe5", "space_group": "Cm", "property": "magnetic ordering temperature, exchange couplings and magnons", "method": {"name": "r²SCAN linear response, with a classical Monte Carlo", "program": "The DFT code and UppASD 6.0.2", "known_error": "On insulators it came within a fifth of the measured ordering temperature for 10 of 16 in our first test, but within a quarter for only 3 of 11 in a second, where it gave 0.5 to 5 times the measured one."}, "notes": ["These values belong to the calculated collinear order, which may well not be the real one, and another order would have others.", "The spins are turned slightly, with all the electrons free to relax, and the energy is mapped on E = −Σ J e·e over pairs of unit vectors, so a positive J favours parallel spins.", "The response is on a k-mesh of 60 points, with 212 empty bands and a smearing of 0.05 eV.", "The model leaves out anisotropy, which can hold a collinear order against a small gain.", "The Curie–Weiss temperature is much rougher than an ordering temperature, and can have the wrong sign where couplings compete.", "A coupling's neighbours are the number of such pairs that an atom of its first site has, on average.", "With the same couplings, quantum spins S would have mean-field and Curie–Weiss temperatures (S + 1)/S times as large as these classical ones.", "For Cr, Mn, Fe and Ni, r²SCAN's couplings are about 1.1 to 1.7 times too strong (judging by Alaei et al., arXiv:2504.15764). Classical spins order too low, which partly hides that in the temperature.", "The remaining notes are on the crystal's structure and ground state.", "r²SCAN can choose the wrong magnetic order, or give one to a crystal that really has none."], "caution": "Some of these results are doubtful; see the notes after them.", "values": {"neel_temperature_K": null, "mean_field_temperature_K": 163, "curie_weiss_temperature_K": -168, "model_keeps_the_order": false, "magnon_bandwidth_meV": null, "mean_spins_with_what_they_induce_μB": {"Mn": 4.94}, "chief_couplings": [{"pair": "Mn–Mn", "distance_Å": 4.02, "neighbours": 2, "spins": "opposed", "J_meV": -21.1}, {"pair": "Mn–Mn", "distance_Å": 6.99, "neighbours": 4, "spins": "half opposed", "J_meV": -0.24}, {"pair": "Mn–Mn", "distance_Å": 8.04, "neighbours": 2, "spins": "parallel", "J_meV": -0.07}, {"pair": "Mn–Mn", "distance_Å": 10.68, "neighbours": 8, "spins": "25% opposed", "J_meV": -0.03}]}, "structure": {"cell": {"a": 13.385, "b": 4.019, "c": 9.894, "beta": 119.38}, "sites": [["Zn", "2a", 0, 0, 0], ["Zn", "2a", 0.1997, 0, 0.796], ["Zn", "2a", 0.4029, 0, 0.6061], ["Zn", "2a", 0.6043, 0, 0.4028], ["Mn", "2a", 0.8019, 0, 0.2009], ["Se", "2a", 0.0069, 0, 0.2525], ["Se", "2a", 0.1967, 0, 0.0423], ["Se", "2a", 0.4002, 0, 0.8525], ["Se", "2a", 0.6002, 0, 0.6486], ["Se", "2a", 0.8041, 0, 0.4582]], "relaxed_in": "r²SCAN", "starting_structure": "a calculated one from the Materials Project"}, "ground_state": {"method": "r²SCAN", "program": "dft", "energy_above_hull_meV_per_atom": 7, "magnetic_order": "antiferromagnetic"}, "notes_on_the_results": {"notes": ["In this calculation it is an insulator.", "All of one atom's couplings add up to: Mn +42.0 meV. In such a sum each counts as positive where it favours this order. The model fades them out between 7 and 14 Å, and each sum is of the faded ones, though the chief couplings are given whole. In the model, parallel spins lie 43 meV per spin above this order, with the structure held.", "Cooled in UppASD, the model ends in a spiral or canted state, 0.06 meV per spin below this order. That gain is 0.3% of the cooled state's energy. In that state the Mn–Mn pairs at 6.99 Å that are opposed in this order have a mean cosine of −0.06, and the Mn–Mn pairs at 6.99 Å that are parallel in this order have a mean cosine of +0.06.", "In a classical Monte Carlo (UppASD) the cooled state orders at 6.7 K, against 163 K in mean field. Since that state isn't the collinear order that was calculated, only the mean-field figure, which is nearly the same for both, is given as a value. Its couplings of over a twentieth of the strongest join the spins only into chains. The Monte Carlo's figure then rests on what little holds the order together, and on the shape of the sample that was simulated, so it isn't given as a value. Whether and where the real crystal orders would also depend on quantum fluctuations and on the anisotropy, which is left out.", "The remaining notes are on the crystal's structure and ground state.", "Without a U, the gap in r²SCAN of a compound with moments on an open d shell can be several times too narrow."]}, "run_times": {"this_property": ["r²SCAN single point (20 atoms, 36 k-points, spin-polarised, light settings): 24 s on 16 vCPUs (AMD EPYC).", "r²SCAN single point with exchange couplings (20 atoms, 60 k-points, spin-polarised): 7.0 min on 32 vCPUs (AMD EPYC).", "UppASD, classical Heisenberg Monte Carlo temperature scan with the model's ground state (2 spins and 52 couplings per cell, supercells of some thousands of spins): 30 s on 16 vCPUs (AMD EPYC).", "Together these used 4.0 vCPU-hours."]}}